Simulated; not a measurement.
{"formula": "LuYCr2O8", "space_group": "F222", "property": "magnetic ground state among collinear orders", "method": {"name": "r²SCAN+U (U = 1 eV on Cr)", "program": "dft", "known_error": "On oxides and halides with a U in our tests, it told rightly whether a magnet has a net moment or is an antiferromagnet in 158 of 184, missed measured ordered moments by 0.3 μB on average, and gave an order to 10 of 11 that really have none. Its competing phases and elements may have used any of our builds. Put on one zero, their energies agreed within 0.13 meV per atom in nine of ten, but about one magnetic run in fifty ended in another state."}, "notes": ["The moments are spins alone, and a site's is that within a sphere whose radius is about 0.4 of its atom's shortest bond.", "A label such as Cr1 counts that element's sites, in the structure's order.", "With a U, an order of the d orbitals can distort a crystal far more than it really does."], "caution": "Some of these results are doubtful; see the notes after them.", "values": {"magnetic_order": "ferromagnetic", "kind_of_order_is_decided_in_this_method": false, "net_moment_μB_per_formula_unit": 2.0, "magnetisation_T": 0.15, "site_moments_μB": {"Cr1": 0.81, "Cr2": 0.81}, "list_of_orders_from_another_structure_or_filling": [{"order": "parallel spins", "energy_meV_per_magnetic_atom": 0}, {"order": "spins opposed in half of the Cr1–Cr2 pairs at 3.85 Å, half of the Cr1–Cr1 pairs at 5.88 Å and half of the Cr2–Cr2 pairs at 5.88 Å", "energy_meV_per_magnetic_atom": 0.6}, {"order": "spins opposed in 1/4 of the Cr1–Cr2 pairs at 3.85 Å, half of the Cr1–Cr1 pairs at 5.88 Å and half of the Cr2–Cr2 pairs at 5.88 Å", "energy_meV_per_magnetic_atom": 5.3}, {"order": "spins opposed in all of the Cr1–Cr2 pairs at 3.85 Å, none of the Cr1–Cr1 pairs at 5.88 Å and none of the Cr2–Cr2 pairs at 5.88 Å", "energy_meV_per_magnetic_atom": 24}]}, "structure": {"cell": {"a": 6.208, "b": 9.961, "c": 10.003}, "sites": [["Lu", "4a", 0, 0, 0], ["Y", "4d", 0.25, 0.25, 0.75], ["Cr", "4b", 0, 0, 0.5], ["Cr", "4c", 0.25, 0.25, 0.25], ["O", "16k", 0.077, 0.1592, 0.155], ["O", "16k", 0.1765, 0.0939, 0.5887]], "relaxed_in": "r²SCAN+U (U = 1 eV on Cr)", "starting_structure": "a calculated one from the Materials Project"}, "ground_state": {"method": "r²SCAN+U", "program": "dft", "energy_above_hull_meV_per_atom": 6}, "notes_on_the_results": {"notes": ["Opposed spins lay about as low or lower in the rougher runs, and that order may not have been relaxed in the structure by which parallel spins then gained, so the kind of order isn't decided.", "By their coarse meshes of k-points, the list's energies can be several meV off.", "The runs in the list of orders had another structure, spin state or filling of the orbitals than the ground state, so their energies don't measure the coupling of its spins.", "The crystal's structure is within 0.1 Å of space group I-4m2.", "The crystal's relaxation began in space group I-4m2 with 12 atoms in the primitive cell, and didn't keep that symmetry.", "This is the lowest state found from 13 collinear starts. The list's distances and energies, per Cr, are from rougher runs with fewer k-points, on the structure to which parallel spins first relaxed. With the two compared states relaxed and with the full k-points, the best other state lies 9.2 meV per Cr higher. The list leaves out further states, from +8.1 up. In the list, the state at +24 is a metal.", "Parallel spins gain 25 meV per Cr by a distortion that changes the crystal's symmetry, to which an opposed order led, and the comparison allows for that.", "The electrons with a U may settle in several states, and this is the lowest that a search found in this cell. The orbitals with a U have less symmetry than the starting structure, and the atoms were free to follow. A run that starts from free atoms' orbitals, with high parallel spins, ends instead in a metal. That lies 2 meV per atom above the lowest state that a search of the orbitals finds, with both on a starting guess that a learned potential had relaxed and DFT hadn't.", "In our tests on oxides of tetravalent or pentavalent Cr, so narrow a gap in r²SCAN with a U was typically a quarter of HSE06's. So it may be several times too narrow, though the only one that we could set against measurement was too wide."]}}